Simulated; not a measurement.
{"formula": "Ca6GaN5", "space_group": "P6_3/mcm", "property": "point defect", "of": {"defect": "interstitial H"}, "method": {"name": "r²SCAN supercell at one k-point, searched from several starting structures in PBEsol, corrected for its size, and set against HSE06's band edges", "program": "VASP 6.6.1, with our DFT code for the band edges and the permittivity, and pydefect 0.10.1 for the correction", "known_error": "Hydrogen's levels were 0.07 eV from measured ones on average in eight semiconductors; formation energies were 0.5 eV off for Schottky and Frenkel pairs, nearly all in halides, and a like calculation of neutral oxygen vacancies was 0.8 eV off."}, "notes": ["Charges from +1 to −1 were calculated, in a supercell of 72 atoms whose images lie 10.9 Å apart. There, at one mean-value k-point, away from Γ, VASP relaxed 13 defect structures with PBEsol, and then, with r²SCAN, the best at each charge that the defect held. A relaxation stops, often at its first step in the second functional, once it is predicted to gain under 4 meV more in the first or 8 meV in the second, and that gain is counted. One that runs out of steps may have up to 50 meV left. The size correction (after Kumagai and Oba) uses a static permittivity of 13.4 to 14.7 by axis."], "caution": "Some of these results are doubtful; see the notes after them.", "structure": {"cell": {"a": 6.287, "c": 12.131}, "sites": [["Ca", "12k", 0.4099, 0, 0.1228], ["Ga", "2a", 0, 0, 0.25], ["N", "4d", "1/3", "2/3", 0], ["N", "6g", 0.7036, 0, 0.25]], "relaxed_in": "r²SCAN", "starting_structure": "a calculated one from the Materials Project"}, "values": {"host_band_gap_eV": 1.63, "stable_charges": [1, -1], "further_charges_may_be_stable": true, "transition_levels": [{"charges": "+1/-1", "above_valence_band_eV": 1.58, "below_conduction_band_eV": 0.05}], "formation_energy_with_fermi_level_at_valence_band_top_eV": {"+1": -1.16, "-1": 2.0}, "formation_energy_with_fermi_level_in_mid_gap_eV": -0.35, "growth_for_these_energies": {"favours_the_defect": "most", "chemical_potentials_from_elements_at_0_K_eV": {"H": -0.82}, "in_equilibrium_with": ["N₂ gas at 1000 K and 1 bar", "solid Ca₃GaN₃ from the Materials Project", "solid Ca₂NH from the Materials Project"]}}, "ground_state": {"method": "r²SCAN", "program": "our DFT code", "energy_above_hull_meV_per_atom": 0, "magnetic_order": "none"}, "notes_on_the_results": {"notes": ["Aligned by the mean electrostatic potential, HSE06's valence-band top lies 0.47 eV below r²SCAN's, and its conduction-band bottom 0.10 eV above r²SCAN's, whose gap is 1.06 eV with the supercell's settings. Unless it is said below, a deep level stays put while those edges move, so its depth changes by that edge's shift.", "The level (+1/−1) takes more than one electron at once, but there the charge 0 lies 0.02 eV higher by a hydrogen-like estimate, so near that a negative U isn't shown.", "At a charge of +1, it has 1 N at 1.02 Å. At a charge of −1, it has 6 Ca at 2.85 Å and 2 Ga at 3.05 Å.", "From H₂ gas at 1000 K and 1 bar, whatever else that would form, H⁺ costs −1.27 eV with the Fermi level at the valence-band top.", "H₂ and N₂ are taken as no richer than at 1000 K and 1 bar, and all else is at 0 K. With the Fermi level less than 1.16 eV above the valence-band top its energy is below zero, so it would form until it had pushed the Fermi level back.", "The level (+1/−1) lies so near the conduction-band bottom that the charge −1 may not be stable. Only its likeliest places were calculated, so a lower one may have been missed. Only the nearest neighbours are listed, so longer bonds may be left out.", "The remaining notes are on the crystal's structure and ground state.", "At its size, the gap in r²SCAN is typically 20 to 40% too narrow, by our tests, and can be under half the real one."]}, "run_times": {"this_property": ["Our DFT code, r²SCAN single point (24 atoms, 32 k-points): 11 s on 4 vCPUs (AMD EPYC).", "Our DFT code, HSE06 single point with band energies (24 atoms, 75 k-points, bands at 1 k-point): 2.5 min on 16 vCPUs (AMD EPYC).", "Our DFT code, r²SCAN single point with band energies (24 atoms, 75 k-points, bands at 4 k-points): 15 s on 4 vCPUs (AMD EPYC).", "Our DFT code, r²SCAN DFPT Γ-point phonons, permittivity and Born charges with their ground state (24 atoms, 75 k-points, further k-points of its own for the field's response): 82 s on 16 vCPUs (AMD EPYC).", "pydefect, finite-size charge corrections, 13 runs: 2 to 3 s each on 4 vCPUs (AMD EPYC), summing to 32 s.", "Its runs, timed or not, include those on the perfect crystal, and any on an element, but not those behind its hull of competing phases."]}}